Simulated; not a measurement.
{"formula": "AlTa(PO4)2(SO4)", "space_group": "Cc", "property": "elastic stiffness", "method": {"name": "r²SCAN, from the stresses under small strains with the atoms relaxed, at 0 K", "program": "dft", "known_error": "In our tests of r²SCAN on semiconductors and insulators without moments, the bulk modulus was typically 6% from the measured one (167 crystals), and the shear modulus 4%, mostly too high (57)."}, "notes": ["The values leave out spin–orbit coupling.", "The remaining notes are on the crystal's structure and ground state.", "In a wide-gap oxide of Ti, V, Nb, Ta, Mo or W, the gap in r²SCAN is typically 0 to 15% below the measured edge of absorption, by our tests."], "caution": "Some of these results are doubtful; see the notes after them.", "structure": {"cell": {"a": 14.701, "b": 8.468, "c": 8.758, "beta": 124.3}, "sites": [["Al", "4a", -0.003, 0.2479, -0.0013], ["Ta", "4a", 0.217, 0.2587, 0.6467], ["P", "4a", 0.0934, 0.4697, 0.8118], ["P", "4a", 0.4675, 0.4091, 0.8063], ["S", "4a", 0.254, 0.1159, 0.3194], ["O", "4a", 0.0311, 0.3689, 0.8616], ["O", "4a", 0.024, 0.424, 0.1493], ["O", "4a", 0.0717, 0.1712, 0.4741], ["O", "4a", 0.1518, 0.1801, 0.1647], ["O", "4a", 0.1682, 0.3623, 0.7792], ["O", "4a", 0.1822, 0.4319, 0.483], ["O", "4a", 0.2638, 0.1329, 0.4963], ["O", "4a", 0.258, 0.0588, 0.798], ["O", "4a", 0.346, 0.1889, 0.3283], ["O", "4a", 0.3685, 0.3284, 0.7974], ["O", "4a", 0.4696, 0.4182, 0.3427], ["O", "4a", 0.4596, 0.3739, 0.631]], "relaxed_in": "r²SCAN", "starting_structure": "a calculated one from the Materials Project"}, "values": {"bulk_modulus_GPa": null, "shear_modulus_GPa": null, "young_modulus_GPa": null, "poisson_ratio": null, "elastically_stable": null, "elastic_constants_GPa": null, "density_g_per_cm3": 3.64}, "ground_state": {"method": "r²SCAN", "program": "dft", "energy_above_hull_meV_per_atom": 25, "magnetic_order": "none"}, "notes_on_the_results": {"notes": ["A strain of about 1% moves atoms by up to 0.19 Å, too far for the stresses to be taken as linear in it, so there are no reliable elastic constants. The crystal is very soft along that motion, or unstable. Atoms of the site O7, counting that element's sites in the structure's order, move furthest, one of them roughly along [101], under the strain ε₅ = +1.5%, ε₆ = −1.5% (x along a and y in the plane of a and b).", "A linear fit to the stresses all the same gives, in GPa, C₁₁ = 170, C₁₂ = 47.8, C₁₃ = 56.2, C₂₂ = 166, C₂₃ = 62.8, C₃₃ = 74.5, C₄₄ = 56.3, C₅₅ = 57.1, C₆₆ = 62.7, C₁₅ = −5.6, C₂₅ = −10.1, C₃₅ = −15.9, C₄₆ = −9.7 (atoms relaxed under strains of about 1%, x along a and y in the plane of a and b). Hill's mean of those gives a bulk modulus of 75.0 GPa and a shear modulus of 45.2 GPa. These numbers may be far off, and don't count as results."]}, "run_times": {"this_property": ["r²SCAN relaxation in a fixed cell for the elastic constants, 8 runs (34 atoms, 48 k-points): from 66 s (7 steps) to 4.1 min (17 steps) on 16 vCPUs (Intel Xeon), summing to 14 min."]}}